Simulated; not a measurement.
{"formula": "Nb2IrS6", "space_group": "C2/m", "property": "Mössbauer parameters", "of": {"nucleus": "193Ir"}, "method": {"name": "r²SCAN+rVV10", "program": "dft", "known_error": "These runs use's own PAW data, which differ from the ground state's."}, "notes": ["Spin–orbit coupling is left out, which can move the gradients at and beside Ir. In our tests it moved some heavy elements' by next to nothing, and Bi's in Bi₂Se₃ by over half."], "values": {"sites": {"Ir": {"isomer_shift_mm_per_s": -0.8, "quadrupole_splitting_mm_per_s": 1.74, "Vzz_1e21_V_per_m2": 11.3, "asymmetry": 0.11, "Vzz_axis": "at 75° to its shortest bond (to S)"}}}, "structure": {"cell": {"a": 12.264, "b": 3.412, "c": 9.659, "beta": 119.34}, "sites": [["Ir", "2a", 0, 0, 0], ["Nb", "4i", 0.3468, 0, 0.6946], ["S", "4i", -0.0076, 0, 0.2467], ["S", "4i", 0.3225, 0, 0.4139], ["S", "4i", 0.3446, 0, 0.9382]], "relaxed_in": "r²SCAN+rVV10", "starting_structure": "a calculated one from the Alexandria database"}, "ground_state": {"method": "r²SCAN+rVV10", "program": "dft", "energy_above_hull_meV_per_atom": 71, "magnetic_order": "none"}, "notes_on_the_results": {"notes": ["The parameters are for atoms at rest. Velocities are for the γ ray of 73 keV. The splitting has the sign of eQVzz, for the ground level's tabulated quadrupole moment Q of +751 mb (Stone, IAEA, INDC(NDS)-0833, 2021).", "By Löwdin's projections in the DFT code, Ir's d orbitals hold 7.78 electrons, and dxy + dx²−y² − (dxz + dyz)/2 − dz² is +0.02, with z along the axis of Vzz. These counts move charge from anions to cations, so they compare only between sites with like neighbours, and to about 0.03 electron. A positive imbalance makes Vzz more positive, but uneven p orbitals, which aren't counted, often outweigh it.", "The isomer shift is against Ir metal, from the density at the nucleus by a straight line that is fitted to the measured shifts of 7 sites. So few sites make the known error itself unsure, and five of them are complex ions, which we calculated in salts of our own choice."]}, "run_times": {"this_property": ["r²SCAN+rVV10 single point with electric field gradients (9 atoms, 2,500 k-points): 29 s on 16 vCPUs (Intel Xeon).", "r²SCAN+rVV10 single point with electric field gradients on a coarser k-mesh as a check (9 atoms, 1,152 k-points): 58 s on 4 vCPUs (Intel Xeon).", "r²SCAN+rVV10 single point (9 atoms, 480 k-points): 12 s on 16 vCPUs (AMD EPYC).", "Together these used 15 vCPU-minutes."]}}